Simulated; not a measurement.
{"material": "amorphous Sn₇₄Hf₂₆ oxide", "nominal_atomic_percent": {"Hf": 8.67, "O": 66.67, "Sn": 24.67}, "how_its_cells_were_made": "The learned potential PET-MAD-S 1.6 cooled 6 melts of about 102 atoms (starting temperature 4000 to 4400 K) at 89 to 96 K/ps, with its pressure corrected to DFT's, to 45% of their starting temperature, and then to 300 K in a few ps. VASP, in r²SCAN+rVV10 without spin, then relaxed each glass's atoms and volume at 0 K. Springs kept the hot anions from pairing. So fast a quench leaves more disorder than a real glass has, and the composition may really crystallise or unmix.", "cell": "Number 3 of 6. One cell's values scatter about the glass's.", "atoms_in_the_cell": {"Hf": 8, "O": 66, "Sn": 25}, "structure": {"method": "A learned potential's quench, last relaxed in r²SCAN+rVV10 by our DFT code.", "cubic_cell_side_angstrom": 10.744, "positions_angstrom": {"Hf": [[7.74, 2.62, 2.25], [1.35, 1.25, 7.72], [2.08, 4.22, 2.48], [7.56, 9.04, 6.32], [3.53, 0.05, 1.83], [3.24, 5.77, 8.97], [8.32, 6.23, 8.77], [5.64, 4.41, 0.29]], "O": [[10.06, 0.9, 4.49], [6.58, 7.06, 7.98], [0.87, 8.46, 6.76], [4.42, 0.61, 6.87], [0.72, 7.2, 4.39], [7.48, 7.44, 10.38], [0.72, 1.93, 9.54], [9.68, 2.22, 1.44], [7.12, 4.62, 9.64], [7.58, 0.28, 7.04], [4.62, 10.21, 3.66], [4.63, 4.7, 7.67], [8.99, 6.03, 3.45], [4.82, 6.28, 10.43], [8.95, 2.43, 6.56], [1.32, 4.9, 9.33], [8.24, 8.67, 2.09], [6.37, 2.48, 0.72], [1.64, 0.73, 5.74], [2.98, 2.27, 8.42], [0.8, 3.0, 6.83], [8.5, 8.83, 8.05], [10.66, 4.91, 5.44], [3.11, 9.39, 5.67], [7.9, 0.71, 2.3], [4.0, 7.64, 8.38], [3.78, 4.06, 10.17], [10.44, 0.11, 7.36], [6.78, 4.8, 1.95], [8.74, 1.96, 9.39], [7.21, 10.4, 4.68], [5.87, 4.99, 4.54], [5.98, 7.93, 3.22], [5.26, 9.81, 9.22], [7.72, 10.37, 10.28], [0.78, 2.91, 3.47], [2.22, 10.16, 8.48], [1.84, 7.33, 9.76], [9.94, 7.27, 9.64], [3.33, 1.62, 3.27], [9.55, 4.3, 8.7], [1.32, 3.5, 0.78], [4.07, 3.98, 2.05], [3.1, 7.45, 3.65], [8.56, 3.0, 4.09], [9.75, 4.94, 0.51], [6.41, 2.83, 6.47], [9.8, 6.49, 7.23], [0.93, 9.92, 3.46], [5.52, 10.27, 1.25], [2.79, 9.05, 1.51], [9.34, 8.77, 5.23], [7.67, 4.98, 7.12], [1.68, 0.91, 1.27], [2.09, 5.83, 7.11], [10.29, 9.87, 9.9], [4.32, 6.75, 5.78], [6.01, 2.11, 8.9], [3.88, 2.66, 5.57], [5.56, 8.97, 6.33], [7.38, 7.03, 5.4], [2.82, 4.67, 4.3], [1.64, 6.04, 1.81], [10.7, 7.91, 1.25], [3.98, 1.11, 0.1], [6.19, 2.18, 3.71]], "Sn": [[8.99, 8.7, 0.29], [6.83, 9.88, 2.75], [4.66, 3.46, 3.91], [0.48, 6.22, 0.13], [10.32, 2.93, 5.13], [0.25, 9.92, 5.46], [5.68, 7.88, 9.6], [8.85, 0.04, 8.62], [3.96, 9.51, 7.58], [3.51, 0.66, 5.03], [7.52, 1.58, 5.32], [7.75, 3.2, 8.1], [1.46, 8.07, 2.59], [4.68, 2.6, 7.44], [0.34, 4.88, 7.49], [10.16, 3.17, 10.44], [0.25, 1.11, 2.63], [0.73, 8.68, 8.72], [2.39, 6.36, 5.23], [7.07, 6.22, 3.37], [4.58, 8.41, 4.61], [5.95, 5.77, 6.47], [5.99, 0.72, 10.4], [9.62, 6.71, 5.2], [2.56, 2.42, 10.41]]}}, "density": {"method": "The volume that VASP's r²SCAN+rVV10 gave after the learned potential's quench.", "known_error": "It was 4% from the measured density (root mean square) in 45 oxide glasses and dense films.", "g_per_cm3": 7.3}, "thermal_conductivity": {"method": "Calculated by the harmonic theory of Allen and Feldman, in r²SCAN+rVV10 without spin, by our plane-wave PAW DFT code. That relaxed the cell's atoms again at its volume, to 0.003 eV/Å, and found its force constants by perturbation theory, at 500 eV and Γ. They were interpolated to 4×4×4 wavevectors, with the long-ranged forces of the Born charges. A mode's diffusivity sums its couplings to the others by the heat flux, and we gave that sum's delta function a Gaussian's standard deviation of 1.1 meV, which is four spacings of the lower half of the modes. The modes have Bose–Einstein statistics, and the structure is frozen at every temperature. Anharmonicity, the long free paths of sound waves, any electrons' heat and a film's interfaces are left out.", "known_error": "It usually reads low, and it failed its check on films. For about 55 bulk oxide glasses at room temperature, it gave a median 0.8 of the measured value, and 0.65 to 1.1 for eight in ten. About a quarter of those were measured as diffusivities, which we multiplied by our own heat capacities. For 19 oxide and nitride films the median was 0.8 too, but that range was 0.5 to 1.6, and it predicted the changes between one laboratory's films no better than assuming none. In–Zn and In–Ga–Zn oxides read 0.45 to 0.75, and no oxide of Hf or Zr could be checked. Other temperatures are nearly unchecked, and the cold values can be much lower still, as Si₃N₄'s was at 100 K.", "at_300_k_w_per_m_k": 0.799, "along_x_y_and_z_at_300_k_w_per_m_k": [0.795, 0.794, 0.809], "by_temperature_w_per_m_k": {"100 K": 0.403, "150 K": 0.551, "200 K": 0.661, "250 K": 0.742, "300 K": 0.799, "400 K": 0.871, "500 K": 0.911, "600 K": 0.935}}, "dielectric_response": {"method": "Perturbation theory in r²SCAN+rVV10 by our DFT code, on a shifted 2×2×2 mesh, with the ions' part from the harmonic modes at Γ. One soft mode can dominate that part in a cell.", "known_error": "These weren't themselves checked against measurements. In 356 oxide cells both constants were a median 2% above those of a method in VASP, whose static constant erred by about 25% against measured oxides. That one was 1.6 to 1.8 times too high for five of nine films with much La or Zr, and only 0.4 to 0.6 of the four highest measured constants, those of Nb₂O₅, SrTa₂O₆, LaLuO₃ and a bismuth borate.", "electronic_dielectric_constant": 4.28, "static_dielectric_constant": 15.4, "mean_born_charges_e": {"Hf": 4.94, "O": -2.18, "Sn": 4.18}}, "run_times": ["r²SCAN+rVV10 relaxation, perturbation theory with a field and Allen–Feldman sums in our DFT code (99 atoms): 500 s on 16 vCPUs (AMD EPYC)."]}